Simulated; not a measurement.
{"formula": "TaNbVMo", "space_group": "F-43m", "property": "altermagnetism and spin splitting", "method": {"name": "r²SCAN", "program": "dft", "known_error": "Its classing of a given order agreed with a second analysis for all 137 antiferromagnets in our tests, so it is as sure as the calculated order and structure."}, "notes": ["In the calculated order, spins are opposed in half of the V–V pairs at 4.53 Å and in all at 6.41 Å. The real crystal's pattern can be another.", "The values leave out spin–orbit coupling.", "The remaining notes are on the crystal's structure and ground state.", "r²SCAN can give a metal moments that are too large, or that the real one lacks, and can choose the wrong order."], "caution": "The crystal's structure or ground state is in some doubt; see the notes after the results.", "values": {"is_altermagnet": false, "largest_spin_moment_within_a_sphere_μB": 1.47}, "structure": {"cell": {"a": 6.413}, "sites": [["Ta", "4a", 0, 0, 0], ["Nb", "4b", 0.5, 0.5, 0.5], ["V", "4c", 0.25, 0.25, 0.25], ["Mo", "4d", 0.75, 0.75, 0.75]], "relaxed_in": "r²SCAN", "starting_structure": "a calculated one from the Open Quantum Materials Database"}, "ground_state": {"method": "r²SCAN", "program": "dft", "energy_above_hull_meV_per_atom": 69, "magnetic_order": "antiferromagnetic"}, "notes_on_the_results": {"notes": ["It isn't an altermagnet, since a translation takes one spin's atoms to the other's, which makes the two spins' bands the same at every k-point. None of the orders that were searched is one.", "The remaining notes are on the crystal's structure and ground state.", "In its magnetic order, a distortion strains the crystal by up to 0.3%, which is averaged out in the structure that is given."]}}